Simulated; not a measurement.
{"formula": "Rh6IrGa", "space_group": "P4/mmm", "property": "Mössbauer parameters", "of": {"nucleus": "193Ir"}, "method": {"name": "r²SCAN", "program": "dft", "known_error": "These runs use's own PAW data, which differ from the ground state's."}, "notes": ["Spin–orbit coupling is left out, which can move the gradients at and beside Ir. In our tests it moved some heavy elements' by next to nothing, and Bi's in Bi₂Se₃ by over half."], "caution": "Some of these results are doubtful; see the notes after them.", "values": {"sites": {"Ir": {"isomer_shift_mm_per_s": 0.74, "quadrupole_splitting_mm_per_s": -0.05}}}, "structure": {"cell": {"a": 3.804, "c": 7.63}, "sites": [["Rh", "1a", 0, 0, 0], ["Rh", "1b", 0, 0, 0.5], ["Rh", "4i", 0, 0.5, 0.2465], ["Ir", "1c", 0.5, 0.5, 0], ["Ga", "1d", 0.5, 0.5, 0.5]], "relaxed_in": "r²SCAN", "starting_structure": "a calculated one from the Alexandria database"}, "ground_state": {"method": "r²SCAN", "program": "dft", "energy_above_hull_meV_per_atom": 10, "magnetic_order": "none"}, "notes_on_the_results": {"notes": ["The parameters are for atoms at rest. Velocities are for the γ ray of 73 keV. The splitting has the sign of eQVzz, for the ground level's tabulated quadrupole moment Q of +751 mb (Stone, IAEA, INDC(NDS)-0833, 2021).", "At Ir, a coarser mesh of k-points changes the quadrupole splitting by 0.02 mm/s.", "So its gradient, in 10²¹ V/m², isn't given as a value: Vzz = −0.35 along c and η = 0.", "By Löwdin's projections in the DFT code, Ir's d orbitals hold 7.77 electrons, and dxy + dx²−y² − (dxz + dyz)/2 − dz² is +0.01, with z along the axis of Vzz. These counts move charge from anions to cations, so they compare only between sites with like neighbours, and to about 0.03 electron. A positive imbalance makes Vzz more positive, but uneven p orbitals, which aren't counted, often outweigh it.", "The isomer shift is against Ir metal, from the density at the nucleus by a straight line that is fitted to the measured shifts of 7 sites. So few sites make the known error itself unsure, and five of them are complex ions, which we calculated in salts of our own choice."]}, "run_times": {"this_property": ["r²SCAN single point with electric field gradients (8 atoms, 3,584 k-points): 90 s on 4 vCPUs (Intel Xeon).", "r²SCAN single point with electric field gradients on a coarser k-mesh as a check (8 atoms, 1,690 k-points): 54 s on 4 vCPUs (Intel Xeon).", "r²SCAN single point (8 atoms, 810 k-points): 35 s on 4 vCPUs (Intel Xeon).", "Together these used 12 vCPU-minutes."]}}